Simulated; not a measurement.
{"formula": "Ca2LaNbO6", "space_group": "Pc", "property": "point defect", "of": {"defect": "Ce on Ca's site", "site": ["Ca", "2a", 0.2284, 0.2478, 0.7461]}, "method": {"name": "HSE06 supercell at one k-point, with the atoms held where r²SCAN left them after a search in PBEsol, and corrected for its size", "program": "VASP 6.6.1, with our DFT code for the band gap and the permittivities, and pydefect 0.10.1 for the correction", "known_error": "Levels of a 4f shell weren't checked against measurement, but in r²SCAN Eu's lay 1.1 and 2.9 eV nearer the valence band, in two crystals, than an empirical model of spectra puts them."}, "notes": ["Charges from +2 to 0 were calculated, in a supercell of 80 atoms whose images lie 11.3 Å apart. There, at one mean-value k-point, away from Γ, VASP relaxed twelve defect structures with PBEsol, and then, with r²SCAN, the best at each charge that the defect held. A relaxation stops, often at its first step in the second functional, once it is predicted to gain under 4 meV more in the first or 8 meV in the second, and that gain is counted. One that runs out of steps may have up to 50 meV left. The size correction (after Kumagai and Oba) uses a static permittivity of 25 to 46 by axis. Of two sites it is on the one that is lowest at a charge of +2, by 0.08 eV in PBEsol. Its other charges were started only there, and on another site its levels may differ.", "The remaining notes are on the crystal's structure and ground state.", "In a wide-gap oxide of Ti, V, Nb, Ta, Mo or W, the gap in r²SCAN is typically 0 to 15% below the measured edge of absorption, by our tests."], "caution": "Some of these results are doubtful; see the notes after them.", "values": {"stable_charges": null, "transition_levels": null}, "structure": {"cell": {"a": 5.658, "b": 5.903, "c": 9.924, "beta": 124.66}, "sites": [["Ca", "2a", 0, 0.1942, 0], ["Ca", "2a", 0.2284, 0.2478, 0.7461], ["La", "2a", 0.461, 0.3036, 0.4913], ["Nb", "2a", 0.7265, 0.2474, 0.2437], ["O", "2a", 0.0674, 0.0676, 0.2998], ["O", "2a", 0.3893, 0.4273, 0.1934], ["O", "2a", 0.4823, 0.0314, 0.6762], ["O", "2a", 0.617, 0.2978, 0.0165], ["O", "2a", 0.8454, 0.1949, 0.4751], ["O", "2a", 0.9694, 0.4706, 0.8139]], "relaxed_in": "r²SCAN", "starting_structure": "a guess, made by putting other elements into another crystal's structure, and relaxing or resizing it with learned potentials"}, "ground_state": {"method": "r²SCAN", "program": "our DFT code", "energy_above_hull_meV_per_atom": 0, "magnetic_order": "none"}, "notes_on_the_results": {"notes": ["VASP then ran HSE06 on three of the defect's structures and on the perfect cell, with the atoms held. Those are the states that were stable in r²SCAN or might become so, with any other spin that lay lowest in PBEsol but that neither of the two could hold, and the hybrid hasn't tested any other charge. The valence-band top is the perfect cell's highest level, moved by r²SCAN's step from its k-point to the true top, and the gap of 5.1 eV is HSE06's by our DFT code.", "Its levels in HSE06 aren't settled, since not every run finished soundly.", "Counting from the valence-band top, the study from r²SCAN's energies, in the same gap, has (+2/+1) at 3.49 eV; (+1/0) not settled.", "These further numbers aren't settled. By HSE06's own states, at +2 and +1, (+2/+1) lies 1.97 eV below the conduction-band bottom."]}, "run_times": {"this_property": ["Our DFT code, r²SCAN single point (20 atoms, 36 k-points): 14 s on 4 vCPUs (AMD EPYC).", "Our DFT code, HSE06 single point with band energies (20 atoms, 24 k-points, bands at 3 k-points): 99 s on 16 vCPUs (AMD EPYC).", "Our DFT code, r²SCAN single point with band energies (20 atoms, 80 k-points, bands at 4 k-points): 27 s on 4 vCPUs (AMD EPYC).", "Our DFT code, r²SCAN DFPT Γ-point phonons, permittivity and Born charges with their ground state (20 atoms, 36 k-points, further k-points of its own for the field's response): 48 s on 16 vCPUs (AMD EPYC).", "pydefect, finite-size charge corrections, 10 runs: 2 to 4 s each on 4 vCPUs (AMD EPYC), summing to 32 s.", "Its runs, timed or not, include those on the perfect crystal, and the semilocal search for the defect's structures."]}}